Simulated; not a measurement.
{"formula": "CaPb2As2", "space_group": "R-3m", "property": "band gap", "method": {"name": "HSE06, without phonons or spin–orbit coupling, but for the values that name the coupling", "program": "dft", "known_error": "In our tests HSE06 closed several narrow gaps, of up to 0.3 eV, and an optical one of 0.75 eV. A zero can also be false where the real crystal has a lower symmetry."}, "notes": ["The change that spin–orbit coupling makes to the gap is from HSE06 made self-consistent with it.", "A gap that the coupling opens usually lies between inverted bands.", "The remaining notes are on the crystal's structure and ground state.", "The ground state's two gaps alone don't show whether spin–orbit coupling has inverted the bands."], "caution": "The crystal's structure or ground state is in some doubt; see the notes after the results.", "structure": {"cell": {"a": 4.215, "c": 27.706}, "sites": [["Ca", "3a", 0, 0, 0], ["Pb", "6c", 0, 0, 0.2164], ["As", "6c", 0, 0, 0.3971]], "relaxed_in": "r²SCAN+rVV10", "starting_structure": "a calculated one from the Alexandria database"}, "values": {"band_gap_eV": 0.0, "band_gap_with_spin_orbit_eV": 0.08}, "ground_state": {"method": "r²SCAN+rVV10", "program": "dft", "energy_above_hull_meV_per_atom": 0, "band_gap_eV": 0.0, "band_gap_with_spin_orbit_eV": 0.06, "magnetic_order": "none"}, "notes_on_the_results": {"notes": ["The valence and conduction bands overlap, by at least 0.03 eV.", "The remaining notes are on the crystal's structure and ground state.", "The ground state's bands, in r²SCAN+rVV10, touch or overlap only slightly, and that functional can close a real gap."]}, "run_times": {"this_property": ["HSE06 single point with band energies (5 atoms, 100 k-points, bands at 4 k-points): 11 s on 16 vCPUs (AMD EPYC).", "HSE06+SOC single point with band energies, 4 runs (5 atoms, 100 k-points): from 70 s (bands at 2 k-points) to 5.3 min (bands at 19 k-points) on 16 vCPUs, summing to 15 min.", "Together these used 4.1 vCPU-hours."]}}